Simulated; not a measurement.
{"formula": "La3PtIn3Ge2", "space_group": "P-62m", "property": "plasma frequency and Fermi velocity", "method": {"name": "r²SCAN", "program": "The DFT code and BoltzTraP2 26.3.1", "known_error": "In our tests on 28 metals, its plasma frequencies missed the measured ones by 13% in the median and were mostly too high, most of all in the magnets Fe and FeSn, at 1.7 and 2.6 times the measured."}, "notes": ["BoltzTraP2 interpolated the bands from 209 irreducible k-points. The sums over the Fermi surface are at 300 K, without spin–orbit coupling. The plasma frequency is Drude's, unscreened. All electrons are taken to have one mean free path λ, which isn't calculated. Correlations that make electrons heavier are left out."], "values": {"plasma_frequency_eV": 2.84, "rms_fermi_velocity_1e5_m_per_s": 4.09, "resistivity_times_mean_free_path_1e-16_ohm_m2": 26.0, "lowest_plasma_frequency_eV": 2.74, "highest_plasma_frequency_eV": 3.02, "resistivity_times_mean_free_path_along_best_axis_1e-16_ohm_m2": 21.2, "resistivity_times_mean_free_path_along_worst_axis_1e-16_ohm_m2": 29.4}, "structure": {"cell": {"a": 7.587, "c": 4.502}, "sites": [["La", "3f", 0.4079, 0, 0], ["Pt", "1a", 0, 0, 0], ["In", "3g", 0.7634, 0, 0.5], ["Ge", "2d", "1/3", "2/3", 0.5]], "relaxed_in": "r²SCAN", "starting_structure": "a calculated one from the Alexandria database"}, "ground_state": {"method": "r²SCAN", "program": "dft", "energy_above_hull_meV_per_atom": 0, "magnetic_order": "none"}, "notes_on_the_results": {"notes": ["The plasma frequency is 2.74 eV in the ab plane and 3.02 along c, with a root mean square of 2.84. On their own k-mesh, these sums have 0.46 states per eV and atom at the Fermi level.", "The resistivity times λ is 29.4 × 10⁻¹⁶ Ω m² in the ab plane and 21.2 along c, with a harmonic mean of 26.0."]}, "run_times": {"this_property": ["r²SCAN single point with band energies (9 atoms, 243 k-points, bands at 42 k-points): 24 s on 4 vCPUs (AMD EPYC).", "r²SCAN single point with band energies, 4 runs (9 atoms, 243 k-points): from 14 s (bands at 96 k-points) to 36 s (bands at 320 k-points) on 16 vCPUs (AMD EPYC), summing to 1.8 min.", "BoltzTraP2, band interpolation and Boltzmann transport, 3 runs (9 atoms, 4 bands): from 3 s (96 irreducible k-points) to 4 s (209 irreducible k-points) on 4 vCPUs (AMD EPYC), summing to 11 s.", "Together these used 31 vCPU-minutes."]}}